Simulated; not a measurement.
{"material": "amorphous Hf₀.₉Mg₀.₁O₁.₉ on SiGe₃", "family": "amorphous insulators on silicon, germanium and other cubic channels", "design": {"channel": "SiGe3", "host": "Hf", "guest": "Mg", "share": 0.1, "nitrogen": 0}, "what": "one cell of amorphous Hf₀.₉Mg₀.₁O₁.₉", "formula": "Hf32Mg4O68", "method": "Quenched from the melt with the learned potential PET-MAD, which also gave the vibrations, and relaxed with its cell in r²SCAN (our DFT code). The gap with vibrations is from one snapshot, so its difference from the gap at rest is noisy. A gap is at Γ. It passes over one filled level for every 20 anions, and up to as many empty ones that are spread over fewer than ten atoms. The optical permittivity is from r²SCAN in VASP.", "check_against_measurements": {"summary": "This method failed its check, against internal photoemission from one group on 12 channels and photoemission from seven groups on silicon. Between channels, a change in the insulator's conduction edge over the channel's valence edge was 0.68 eV off (root mean square), where 0.5 was allowed and predicting no change gives 0.70. A change of insulator was 0.69 eV off for electrons, against 0.64, and 0.87 for holes, against 0.92. Without silica, both were about twice as far off as predicting no change. Against internal photoemission, the conduction edges of insulators other than silica lay 0.5 eV too low on silicon, on average, and 0.5 eV too high on germanium. Barriers for holes were 0.7 eV too high on average, and Al₂O₃'s and HfO₂'s on silicon 0.9 to 2.3 eV too high. Nine of the alloy channels weren't compared, SiGe among them. The channel's gap, which the barrier for electrons subtracts, is unchecked, as are the density, the permittivity and the bonds.", "properties": {}}, "caveats": ["By our own rule, a cell is partly crystallised if its cations' strongest Bragg peak is over half a perfect crystal's. Glassy ones have 0.15 to 0.4 of it, and some lie between.", "The hybrid's gaps of these glasses can miss those of real films by about 2 eV either way. Silica's is 9.9 eV against a measured 8.9 (Afanas'ev and Stesmans, 2000)."], "quench_ps": 13.8, "partly_crystallised": false, "density_g_cm3": 8.368, "optical_permittivity_zz": 3.927, "gap_ev": {"r2scan": 4.786, "hse06": 5.862, "dielectric_dependent_pbe0": 6.663, "dielectric_dependent_pbe0_with_vibrations": 6.175}, "cations": {"Hf": {"anions_around": 6.469, "median_bond_angstrom": 2.105}, "Mg": {"anions_around": 4.75, "median_bond_angstrom": 2.038}}, "largest_force_left_ev_angstrom": 0.122, "structure_from_learned_potential": {"lattice_angstrom": [[10.969, 0.0, 0.0], [0.0, 10.969, 0.0], [0.0, 0.0, 10.969]], "sites_fractional": [["Hf", 0.716, 0.8224, 0.0424], ["Hf", 0.14, 0.0584, 0.4662], ["O", 0.2904, 0.0034, 0.7201], ["O", 0.1634, 0.8431, 0.0588], ["O", 0.2472, 0.0548, 0.9518], ["O", 0.049, 0.6162, 0.051], ["O", 0.8462, 0.1637, 0.1474], ["Hf", 0.7263, 0.6273, 0.2713], ["O", 0.8118, 0.2509, 0.3563], ["Mg", 0.3392, 0.4052, 0.9846], ["Hf", 0.4977, 0.8605, 0.2518], ["O", 0.2079, 0.5454, 0.3429], ["Mg", 0.8677, 0.4215, 0.7086], ["Hf", 0.3964, 0.9337, 0.5439], ["Hf", 0.2643, 0.6859, 0.456], ["Hf", 0.6373, 0.9764, 0.8032], ["O", 0.2241, 0.4608, 0.853], ["O", 0.5387, 0.4314, 0.2351], ["O", 0.5795, 0.6892, 0.1868], ["O", 0.7589, 0.4874, 0.8585], ["O", 0.7475, 0.0902, 0.735], ["Hf", 0.383, 0.15, 0.7993], ["Hf", 0.9396, 0.5931, 0.491], ["O", 0.7432, 0.844, 0.853], ["Hf", 0.431, 0.1733, 0.3586], ["O", 0.8535, 0.7121, 0.3765], ["O", 0.6373, 0.6737, 0.9445], ["Hf", 0.7329, 0.6694, 0.7753], ["O", 0.5254, 0.027, 0.6544], ["O", 0.7072, 0.0315, 0.9851], ["O", 0.6873, 0.9211, 0.2183], ["O", 0.2086, 0.8726, 0.5309], ["O", 0.36, 0.2563, 0.2119], ["O", 0.7824, 0.4548, 0.2044], ["Hf", 0.2276, 0.1453, 0.1287], ["O", 0.6269, 0.7663, 0.3964], ["Hf", 0.0515, 0.9093, 0.2155], ["Hf", 0.5587, 0.6493, 0.5281], ["O", 0.0257, 0.9194, 0.8331], ["O", 0.4192, 0.2428, 0.9589], ["O", 0.7239, 0.3296, 0.6702], ["O", 0.4985, 0.0025, 0.389], ["Hf", 0.1265, 0.068, 0.7917], ["Hf", 0.9287, 0.3263, 0.224], ["O", 0.3939, 0.025, 0.1485], ["O", 0.6775, 0.7852, 0.6255], ["O", 0.1277, 0.7714, 0.3003], ["Hf", 0.0913, 0.3321, 0.9063], ["O", 0.3603, 0.7694, 0.1478], ["O", 0.9918, 0.4632, 0.8277], ["O", 0.3359, 0.5337, 0.1165], ["O", 0.9887, 0.174, 0.8722], ["O", 0.9099, 0.889, 0.0565], ["Hf", 0.0704, 0.8348, 0.6539], ["O", 0.3764, 0.8173, 0.3867], ["Hf", 0.0358, 0.7707, 0.9466], ["Hf", 0.5591, 0.1551, 0.0448], ["O", 0.8361, 0.5818, 0.6362], ["O", 0.8125, 0.6745, 0.1154], ["O", 0.379, 0.7447, 0.9002], ["Hf", 0.6648, 0.3627, 0.3374], ["O", 0.0988, 0.2839, 0.2642], ["O", 0.4284, 0.5811, 0.4158], ["Hf", 0.8991, 0.072, 0.0004], ["O", 0.3137, 0.0995, 0.4882], ["O", 0.5338, 0.8594, 0.0475], ["O", 0.957, 0.3705, 0.0456], ["O", 0.0797, 0.2174, 0.5002], ["O", 0.0429, 0.4464, 0.5877], ["Hf", 0.4727, 0.6511, 0.0316], ["Hf", 0.7736, 0.8579, 0.4803], ["Hf", 0.3484, 0.8995, 0.0056], ["O", 0.1236, 0.7131, 0.7893], ["O", 0.9661, 0.4593, 0.3642], ["O", 0.6026, 0.1773, 0.2299], ["O", 0.653, 0.2791, 0.9586], ["O", 0.7295, 0.0401, 0.4779], ["O", 0.5624, 0.2591, 0.4558], ["O", 0.6835, 0.5221, 0.428], ["O", 0.2912, 0.5773, 0.6248], ["O", 0.5789, 0.5706, 0.698], ["O", 0.3128, 0.3341, 0.4186], ["Hf", 0.65, 0.178, 0.6077], ["Hf", 0.1291, 0.3709, 0.4275], ["Hf", 0.1401, 0.5432, 0.7167], ["Mg", 0.4086, 0.633, 0.7573], ["O", 0.211, 0.2322, 0.7856], ["O", 0.4863, 0.0306, 0.9016], ["O", 0.8903, 0.6782, 0.8799], ["O", 0.9097, 0.8167, 0.588], ["O", 0.0554, 0.0202, 0.6279], ["O", 0.4306, 0.7614, 0.609], ["Hf", 0.3676, 0.4536, 0.2854], ["Hf", 0.8841, 0.5362, 0.0016], ["O", 0.0557, 0.0706, 0.0954], ["O", 0.1986, 0.3029, 0.0438], ["Hf", 0.7615, 0.0757, 0.2941], ["O", 0.5104, 0.2565, 0.7205], ["Hf", 0.6043, 0.391, 0.8239], ["Mg", 0.1966, 0.6642, 0.1664], ["O", 0.0922, 0.672, 0.5503], ["O", 0.9162, 0.9675, 0.3332], ["O", 0.4739, 0.4997, 0.906], ["O", 0.173, 0.0322, 0.2858]]}, "structure_after_r2scan": {"lattice_angstrom": [[11.662, -0.078, 0.36], [-0.078, 10.768, -0.185], [0.36, -0.185, 10.914]], "sites_fractional": [["Hf", 0.7285, 0.8087, 0.0321], ["Hf", 0.1838, 0.0538, 0.4541], ["O", 0.3234, 0.0037, 0.7397], ["O", 0.1121, 0.7934, 0.0885], ["O", 0.2557, 0.0405, 0.9819], ["O", 0.006, 0.5636, 0.9945], ["O", 0.8397, 0.1448, 0.1532], ["Hf", 0.7069, 0.6374, 0.2871], ["O", 0.7791, 0.2575, 0.357], ["Mg", 0.3405, 0.3969, 0.9739], ["Hf", 0.5078, 0.8593, 0.2522], ["O", 0.2517, 0.6352, 0.3384], ["Mg", 0.8834, 0.4185, 0.6766], ["Hf", 0.4079, 0.9492, 0.5708], ["Hf", 0.2947, 0.7016, 0.5009], ["Hf", 0.6528, 0.9722, 0.7831], ["O", 0.2115, 0.4952, 0.8604], ["O", 0.4733, 0.349, 0.2727], ["O", 0.5457, 0.6585, 0.2139], ["O", 0.7862, 0.4869, 0.8287], ["O", 0.7521, 0.0944, 0.7149], ["Hf", 0.4151, 0.1589, 0.8032], ["Hf", 0.9785, 0.6183, 0.4465], ["O", 0.7178, 0.8256, 0.8496], ["Hf", 0.441, 0.1566, 0.3131], ["O", 0.8258, 0.6921, 0.4086], ["O", 0.6579, 0.6187, 0.9815], ["Hf", 0.7655, 0.6661, 0.7516], ["O", 0.5373, 0.0405, 0.6565], ["O", 0.7264, 0.0442, 0.9605], ["O", 0.683, 0.9074, 0.1939], ["O", 0.2323, 0.8806, 0.5549], ["O", 0.2687, 0.1417, 0.271], ["O", 0.7457, 0.4551, 0.2], ["Hf", 0.1765, 0.1572, 0.1257], ["O", 0.6291, 0.7787, 0.4037], ["Hf", 0.0008, 0.8842, 0.2233], ["Hf", 0.567, 0.6651, 0.5441], ["O", 0.0434, 0.9273, 0.8463], ["O", 0.4376, 0.2397, 0.9703], ["O", 0.734, 0.3435, 0.6466], ["O", 0.546, 0.0167, 0.3569], ["Hf", 0.1624, 0.0825, 0.8137], ["Hf", 0.8893, 0.324, 0.218], ["O", 0.4575, 0.0365, 0.147], ["O", 0.6876, 0.8042, 0.6319], ["O", 0.0353, 0.7247, 0.3089], ["Hf", 0.0753, 0.3917, 0.9383], ["O", 0.3566, 0.8119, 0.1575], ["O", 0.0202, 0.4045, 0.7702], ["O", 0.3703, 0.5259, 0.1094], ["O", 0.0367, 0.1818, 0.9183], ["O", 0.8974, 0.8859, 0.0465], ["Hf", 0.0742, 0.8546, 0.6598], ["O", 0.3959, 0.8412, 0.4037], ["Hf", 0.0206, 0.755, 0.9483], ["Hf", 0.5886, 0.1633, 0.0263], ["O", 0.8864, 0.603, 0.629], ["O", 0.8087, 0.6804, 0.1386], ["O", 0.384, 0.7452, 0.9143], ["Hf", 0.6344, 0.3563, 0.3348], ["O", 0.0493, 0.2617, 0.23], ["O", 0.4373, 0.5882, 0.4486], ["Hf", 0.911, 0.0684, 0.0007], ["O", 0.3508, 0.0985, 0.479], ["O", 0.5488, 0.8282, 0.0424], ["O", 0.9104, 0.3643, 0.0387], ["O", 0.0852, 0.1962, 0.471], ["O", 0.0551, 0.4607, 0.5378], ["Hf", 0.4866, 0.6436, 0.0254], ["Hf", 0.7905, 0.8672, 0.4866], ["Hf", 0.3873, 0.9147, 0.0076], ["O", 0.0978, 0.7093, 0.7826], ["O", 0.9603, 0.4608, 0.334], ["O", 0.6177, 0.1922, 0.2055], ["O", 0.6571, 0.3148, 0.9525], ["O", 0.7282, 0.0436, 0.4797], ["O", 0.559, 0.2393, 0.454], ["O", 0.6475, 0.5214, 0.4233], ["O", 0.2872, 0.5763, 0.6417], ["O", 0.6195, 0.5781, 0.6956], ["O", 0.2594, 0.3895, 0.3549], ["Hf", 0.659, 0.1879, 0.5934], ["Hf", 0.1003, 0.3505, 0.3891], ["Hf", 0.1249, 0.5418, 0.6941], ["Mg", 0.3496, 0.6038, 0.802], ["O", 0.2622, 0.2347, 0.8], ["O", 0.5111, 0.0264, 0.898], ["O", 0.8622, 0.6925, 0.9056], ["O", 0.9304, 0.8586, 0.5788], ["O", 0.11, 0.0426, 0.6447], ["O", 0.4375, 0.7697, 0.6215], ["Hf", 0.3758, 0.5067, 0.2914], ["Hf", 0.8252, 0.528, 0.0096], ["O", 0.0418, 0.0406, 0.1167], ["O", 0.198, 0.3194, 0.0443], ["Hf", 0.724, 0.065, 0.2951], ["O", 0.5319, 0.2735, 0.7216], ["Hf", 0.6202, 0.4129, 0.8063], ["Mg", 0.2048, 0.752, 0.2254], ["O", 0.1113, 0.6874, 0.5533], ["O", 0.8606, 0.9405, 0.3222], ["O", 0.4679, 0.5012, 0.8813], ["O", 0.1286, 0.9436, 0.3231]]}, "run_times": ["r²SCAN and HSE06 on the channel's crystal in our DFT code (8 atoms): 227 s on 16 vCPUs (AMD EPYC).", "melt, quench and vibrations of the glass with PET-MAD, 6 runs (104 atoms): 1,799 to 2,653 s each on 4 vCPUs (AMD EPYC).", "r²SCAN relaxation of the glass in our DFT code, 6 runs (104 atoms): 200 to 712 s each on 16 vCPUs (AMD EPYC).", "levels of the glass in our DFT code, once with HSE06 and twice with dielectric-dependent PBE0, 6 runs (104 atoms): 451 to 629 s each on 16 vCPUs (AMD EPYC).", "melt and quench of the insulator on the channel with PET-MAD, 10 runs (223 atoms): 911 to 1,420 s each on 16 vCPUs (AMD EPYC, Intel Xeon).", "r²SCAN relaxation of the stack in our DFT code, 10 runs (223 atoms): 281 to 754 s each on 16 vCPUs (Intel Xeon)."]}